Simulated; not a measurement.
{"formula": "NH4FeMo2O8", "space_group": "Pnma", "property": "effective masses", "method": {"name": "r²SCAN+U without spin–orbit coupling or phonons, as the bare bands' conductivity masses, averaged over each edge's carriers at 300 K", "program": "The DFT code and BoltzTraP2 26.3.1"}, "notes": ["A carrier's mass is the harmonic mean over directions.", "The distance to the next band is the least at one k-point, among the states within 0.1 eV of the edge.", "The moments are held in their order, which a real crystal may have lost at 300 K. Another order, even of nearly the same energy, can halve or double a heavy mass.", "Values are capped at 50 mₑ. A heavier mass is only rough, and the interpolation's noise can make it far too light.", "These masses can depend strongly on the U, and with the same U two codes differed by a quarter in one of our tests. Real carriers in such a crystal may hop as small polarons, which are left out.", "Coordinates of k are in the reciprocal axes of the conventional cell.", "The remaining notes are on the crystal's structure and ground state.", "In our tests on oxides, the gap in r²SCAN with a U missed measured ones by 0.5 eV on average, and was about as often too wide as too narrow.", "r²SCAN+U can choose the wrong magnetic order, or give one to a crystal that really has none."], "caution": "Some of these results are doubtful; see the notes after them.", "structure": {"cell": {"a": 14.794, "b": 5.671, "c": 8.77}, "sites": [["N", "4c", 0.1178, 0.25, 0.0388], ["H", "4c", 0.0717, 0.25, 0.1263], ["H", "4c", 0.1815, 0.25, 0.085], ["H", "8d", 0.109, 0.1027, 0.9727], ["Fe", "4c", 0.3835, 0.25, 0.1893], ["Mo", "4c", 0.2203, 0.25, 0.4993], ["Mo", "4c", 0.4659, 0.25, 0.7924], ["O", "4c", 0.1354, 0.25, 0.3673], ["O", "4c", 0.3244, 0.25, 0.3926], ["O", "4c", 0.3648, 0.25, 0.6961], ["O", "4c", 0.4486, 0.25, 0.9913], ["O", "8d", 0.0306, 0.501, 0.7694], ["O", "8d", 0.204, 0.5111, 0.6103]], "relaxed_in": "r²SCAN+U (U = 2.5 eV on Fe and 2.7 eV on Mo)", "starting_structure": "a measured one from the Crystallography Open Database"}, "values": {"electron_mass_mₑ": 15, "electron_masses_by_direction_mₑ": {"along b": 5.4, "along a": "over 50", "along c": "over 50"}, "electron_density_of_states_mass_mₑ": 17, "effective_density_of_conduction_states_at_300_K_per_cm3": 1.8e+21, "conduction_bottom_at": "near k = (0, 0.3, 0)", "distance_to_the_next_conduction_band_of_its_spin_eV": 0.0, "hole_mass_mₑ": 3.8, "hole_masses_by_direction_mₑ": {"along c": 1.7, "along a": 6.9, "along b": 26}, "hole_density_of_states_mass_mₑ": 7.1, "effective_density_of_valence_states_at_300_K_per_cm3": 4.7e+20, "valence_top_at": "near k = (0, 0.3, 0)", "distance_to_the_next_valence_band_of_its_spin_eV": 0.0}, "ground_state": {"method": "r²SCAN+U", "program": "dft", "energy_above_hull_meV_per_atom": 44, "magnetic_order": "antiferromagnetic"}, "notes_on_the_results": {"notes": ["Electrons, whose edge lies at a point near k = (0, 0.3, 0): 5.40 mₑ along b, 120 along a and 780 along c, with a harmonic mean of 15.4. Their density-of-states mass, with all bands and valleys, is 17.0 mₑ. At the edge's own wavevector, the next band of its spin lies 0.03 eV higher. Among the states within 0.1 eV of the edge, that vertical distance falls to zero."], "on_the_method": {"known_error": "We have no test on magnets or on bands as narrow as its electrons' and holes', whose masses depend strongly on the functional and the U, and whose real carriers often hop as small polarons."}}, "run_times": {"this_property": ["r²SCAN+U single point with band energies, 9 runs (64 atoms, 60 k-points, spin-polarised): from 1.7 min (bands at 2 k-points) to 14 min (bands at 160 k-points) on 16 vCPUs (Intel Xeon), summing to 68 min.", "BoltzTraP2, band interpolation and Boltzmann transport (64 atoms, 32 bands, 368 irreducible k-points): 8 s on 4 vCPUs (AMD EPYC).", "Together these used 18 vCPU-hours."]}}